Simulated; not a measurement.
{"formula": "La3Al2TiO9", "space_group": "C2/m", "property": "magnetic ground state among collinear orders", "method": {"name": "r²SCAN+U (U = 1.4 eV on Ti)", "program": "dft", "known_error": "On oxides and halides with a U in our tests, it told rightly whether a magnet has a net moment or is an antiferromagnet in 158 of 184, missed measured ordered moments by 0.3 μB on average, and gave an order to 10 of 11 that really have none. Its competing phases and elements may have used one too. Put on one zero, their energies agreed within 0.13 meV per atom in nine of ten, but about one magnetic run in fifty ended in another state."}, "notes": ["The moments are spins alone, and a site's is that within a sphere whose radius is about 0.4 of its atom's shortest bond.", "A U can give moments to a compound with one d electron that really has none, as it does the metal SrVO₃, and VO₂, whose ions really pair.", "With a U, an order of the d orbitals can distort a crystal far more than it really does."], "caution": "Some of these results are doubtful; see the notes after them.", "structure": {"cell": {"a": 9.456, "b": 5.38, "c": 6.712, "beta": 90.16}, "sites": [["La", "2a", 0, 0, 0], ["La", "4i", 0.3346, 0, 0.6716], ["Al", "4i", 0.3332, 0, 0.1612], ["Ti", "2c", 0, 0, 0.5], ["O", "2b", 0, 0.5, 0], ["O", "4e", 0.25, 0.25, 0], ["O", "4i", 0.1744, 0, 0.3267], ["O", "8j", 0.0842, 0.2547, 0.6781]], "relaxed_in": "r²SCAN+U (U = 1.4 eV on Ti)", "starting_structure": "a calculated one from the Alexandria database"}, "values": {"magnetic_order": "antiferromagnetic", "kind_of_order_is_decided_in_this_method": true, "net_moment_μB_per_formula_unit": 0.0, "site_moments_μB": {"Ti": [0.63, -0.63]}, "list_of_orders": [{"order": "the ground state's order (spins opposed in none of the Ti–Ti pairs at 5.38 Å, all at 5.44 Å and all at 6.71 Å)", "energy_meV_per_magnetic_atom": -3.0}, {"order": "spins opposed in none of the Ti–Ti pairs at 5.38 Å, all at 5.44 Å and none at 6.71 Å", "energy_meV_per_magnetic_atom": -2.7}, {"order": "spins opposed in all of the Ti–Ti pairs at 5.38 Å, half at 5.44 Å and all at 6.71 Å", "energy_meV_per_magnetic_atom": -1.5}, {"order": "spins opposed in all of the Ti–Ti pairs at 5.38 Å, half at 5.44 Å and none at 6.71 Å", "energy_meV_per_magnetic_atom": -1.4}, {"order": "parallel spins", "energy_meV_per_magnetic_atom": 0}]}, "ground_state": {"method": "r²SCAN+U", "program": "dft", "energy_above_hull_meV_per_atom": 37}, "notes_on_the_results": {"notes": ["By their coarse meshes of k-points, the list's energies can be several meV off.", "The crystal's relaxation began in space group P-3m1 with 15 atoms in the primitive cell, and didn't keep that symmetry.", "Spins are parallel out to 5.38 Å, and opposed in all of the Ti–Ti pairs at 5.44 Å and in all at 6.71 Å.", "This is the lowest state found from seven collinear starts. The list's distances and energies, per Ti, are from rougher runs with fewer k-points, on the structure relaxed from parallel spins. With the full k-points, and relaxed only where that promised a gain, this state lies 3.0 meV per Ti below parallel spins. Relaxing this order promised next to no gain, so its structure is the one to which the parallel start relaxed. The list leaves out further states, from −0.5 up.", "The electrons with a U may settle in several states, and this is the lowest that a search found in this cell. The orbitals with a U have less symmetry than the starting structure, and the atoms were free to follow. A run that starts from free atoms' orbitals, with high parallel spins, ends instead in a metal. That lies 15 meV per atom above the lowest state that a search of the orbitals finds, with both on a starting guess that a learned potential had relaxed and DFT hadn't."]}}